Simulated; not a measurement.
{"formula": "GeO", "space_group": "Imm2", "property": "electric field gradients and quadrupole couplings", "method": {"name": "r²SCAN+rVV10", "program": "dft", "known_error": "In our tests on 74 crystals, 83 quadrupole couplings of various elements lay typically 10% from the measured ones, and within 25% four times in five, though small ones can be far off."}, "notes": ["The gradients are for atoms at rest. Vzz is the tensor's principal value of largest size. A coupling is the size of eQVzz/h, for the isotope's tabulated quadrupole moment Q (Stone, IAEA, INDC(NDS)-0833, 2021).", "The remaining notes are on the crystal's structure and ground state.", "The gap in r²SCAN+rVV10 is typically 20 to 30% too narrow, by our tests."], "caution": "The crystal's structure or ground state is in some doubt; see the notes after the results.", "structure": {"cell": {"a": 2.956, "b": 12.973, "c": 4.137}, "sites": [["Ge", "4d", 0, 0.1606, 0], ["O", "4d", 0, 0.2887, 0.244]], "relaxed_in": "r²SCAN+rVV10", "starting_structure": "a calculated one from the Alexandria database"}, "values": {"sites": {"Ge": {"Vzz_1e21_V_per_m2": -16.8, "asymmetry": 0.25, "isotope": "73Ge", "quadrupole_coupling_size_MHz": 79.5, "highest_NQR_line_MHz": 13.2}, "O": {"Vzz_1e21_V_per_m2": -8.62, "asymmetry": 0.18, "Vzz_axis": "at 79° to its shortest bond (to Ge)", "isotope": "17O", "quadrupole_coupling_size_MHz": 5.33, "highest_NQR_line_MHz": 1.59}}}, "ground_state": {"method": "r²SCAN+rVV10", "program": "dft", "energy_above_hull_meV_per_atom": 265, "magnetic_order": "none"}, "notes_on_the_results": {"notes": ["By Löwdin's projections, O's p orbital along the axis of Vzz holds 1.82 electrons, and the two across it 1.57 each on average. These counts move charge from anions to cations, so they compare only between sites with like neighbours, and to about 0.03 electron. In our tests such counts followed large changes of a gradient, but not always those of about 10%.", "The remaining notes are on the crystal's structure and ground state.", "Another structure of this formula, one built by analogy with a form of PbO, in space group Pca2_1, lies 95 meV per atom below the crystal."]}, "run_times": {"this_property": ["r²SCAN+rVV10 single point with electric field gradients (4 atoms, 560 k-points): 11 s on 4 vCPUs (AMD EPYC).", "r²SCAN+rVV10 single point (4 atoms, 560 k-points): 14 s on 4 vCPUs (AMD EPYC).", "Together these used 1.7 vCPU-minutes."]}}